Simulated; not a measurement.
{"formula": "Mg3Cr2Al18", "space_group": "Fd-3m", "property": "surface energy and work function", "of": {"face": "(1 1 0)", "terminations": ["5 Al, with 2 Al at 0.98 Å beneath it as cut", "Mg2CrAl4, with 5 Al at 1.38 Å beneath it as cut"]}, "method": {"name": "r²SCAN on a slab", "program": "dft", "known_error": "In our r²SCAN tests on four faces of Fe and Ni, work functions were 0.25 to 1.0 eV too low, and Fe's mean surface energy matched measurement; other magnets' are untested."}, "notes": ["The slab was started in the crystal's magnetic order, and no other was tried at the face.", "The surface stress is rough: in our test on one face of a metal, it went from 0.8 to 1.9 N/m with the mesh and the thickness.", "The moments are sizes, for each element's outermost atoms, however deep those lie. Each is within a sphere whose radius is about 0.4 of its atom's shortest bond, so a change in that bond at the face changes the value by that alone.", "The cut breaks 27.3 Al–Al (2.70 to 2.89 Å), 17.7 Mg–Al (3.09 to 3.21 Å), 6.8 Cr–Al (2.55 to 2.77 Å) and 1.4 Mg–Mg (3.12 Å) bonds per nm², for the two new faces together.", "The slab's two sides differ, so its energy and stress are their means, and any pair of numbers is in the order of the terminations.", "The slab is bare and stoichiometric. A learned potential (PET-OMat) chose its cut and starting positions, from which r²SCAN relaxed it, with its middle held. A reconstruction may have been missed, and no other thickness was tried.", "The remaining notes are on the crystal's structure and ground state.", "r²SCAN can give a metal moments that are too large, or that the real one lacks, and can choose the wrong order."], "values": {"mean_surface_energy_J_per_m2": 1.2, "work_function_eV": [4.21, 4.14], "mean_tensile_surface_stress_averaged_over_directions_N_per_m": 1.3, "outer_atoms_move_out_from_slab_middle_A": [{"Al": -0.02}, {"Al": {"least": -0.1, "greatest": 0.3}, "Cr": -0.15, "Mg": -0.17}], "moment_within_spheres_of_topmost_atoms_μB": [{"Cr": 2.15}, {"Cr": 2.68}], "their_moment_within_spheres_in_the_crystal_μB": [{"Cr": 1.56}, {"Cr": 1.56}]}, "structure": {"origin_choice": 2, "cell": {"a": 14.408}, "sites": [["Mg", "8a", 0.125, 0.125, 0.125], ["Mg", "16c", 0, 0, 0], ["Cr", "16d", 0.5, 0.5, 0.5], ["Al", "48f", 0.4879, 0.125, 0.125], ["Al", "96g", 0.058, 0.058, 0.3263]], "relaxed_in": "r²SCAN", "starting_structure": "a calculated one from the Materials Project", "slab": {"atoms": 138, "thickness_A": 15.3, "surface_cell": {"a": 10.19, "b": 14.41, "gamma": 90.0}}}, "ground_state": {"method": "r²SCAN", "program": "dft", "energy_above_hull_meV_per_atom": 0, "magnetic_order": "ferromagnetic"}, "notes_on_the_results": {"notes": ["Another cut of this face gives 1.22 J/m²."]}, "run_times": {"this_property": ["The learned potential PET-OMat, first guess at the structure, which DFT may not use (46 atoms): 7 s on 4 vCPUs (Intel Xeon).", "The learned potential PET-OMat, screening and relaxations of candidate slabs, 5 runs: from 8 s (at most 96 atoms) to 3.2 min (at most 200 atoms, 6 faces) on 16 vCPUs (AMD EPYC), summing to 6.9 min.", "r²SCAN relaxation in a fixed cell, 6 runs (spin-polarised, cell with vacuum): from 57 s (92 atoms, 16 k-points, 5 steps) to 7.5 min (138 atoms, 12 k-points, 8 steps) on 16 vCPUs, summing to 23 min.", "r²SCAN single point, 9 runs (spin-polarised): from 66 s (92 atoms, 36 k-points, cell with vacuum) to 4.8 min (46 atoms, 312 k-points) on 16 vCPUs, summing to 27 min.", "Together these used 15 vCPU-hours.", "These runs were for 6 cuts of its faces together."]}}